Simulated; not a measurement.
{"formula": "Hg2BeTe3", "space_group": "Cmc2_1", "property": "point defect", "of": {"defect": "Co on Hg's site"}, "method": {"name": "r²SCAN+rVV10 supercell at one k-point, searched from several starting structures in PBEsol, corrected for its size, and set against HSE06's band edges", "program": "VASP 6.6.1, with our DFT code for the band edges and the permittivity, and pydefect 0.10.1 for the correction", "known_error": "Twenty-nine levels of Ti to Cu, nearly all in tetrahedral semiconductors, were 0.2 eV from measured ones on average, but both in gaps of over 3.5 eV were 0.8 too high; formation energies were 0.5 eV off for Schottky and Frenkel pairs, nearly all in halides, and a like calculation of neutral oxygen vacancies was 0.8 eV off."}, "notes": ["Charges from +3 to −3 were calculated, in a supercell of 48 atoms whose images lie 10.5 Å apart. There, at one mean-value k-point, away from Γ, VASP relaxed 33 defect structures with PBEsol, and then, with r²SCAN+rVV10, the best at each charge that the defect held. A relaxation stops, often at its first step in the second functional, once it is predicted to gain under 4 meV more in the first or 8 meV in the second, and that gain is counted. One that runs out of steps may have up to 50 meV left. The size correction (after Kumagai and Oba) uses a static permittivity of 15.8 to 15.9 by axis.", "Where Co has a partly filled d or f shell, its levels are less sure, since r²SCAN misplaces such a shell.", "Only the nearest neighbours are listed, so longer bonds may be left out.", "The remaining notes are on the crystal's structure and ground state.", "Without spin–orbit coupling, a narrow gap in r²SCAN+rVV10 of a compound of Sb, Te, Hg or Tl can be too wide as well as too narrow.", "With spin–orbit coupling a gap in r²SCAN+rVV10 is usually too narrow, so it needn't be nearer the real one than the gap without."], "caution": "Some of these results are doubtful; see the notes after them.", "values": {"host_band_gap_eV": 1.22, "stable_charges": [0, -1], "transition_levels": [{"charges": "0/-1", "above_valence_band_eV": 0.9, "below_conduction_band_eV": 0.32}], "formation_energy_with_fermi_level_at_valence_band_top_eV": {"0": 0.44, "-1": 1.34}, "formation_energy_with_fermi_level_in_mid_gap_eV": 0.44, "growth_for_these_energies": {"favours_the_defect": "most", "chemical_potentials_from_elements_at_0_K_eV": {"Co": 0.0, "Hg": -0.03}, "in_equilibrium_with": ["the phases into which the crystal would decompose, in its place", "elemental Co", "solid HgTe from the Materials Project", "solid CoTe₂ from the Materials Project"]}, "unpaired_electrons": {"0": 3, "-1": 2}, "capture_of_a_carrier": {"charge_before": -1, "captures": "hole", "zero_phonon_line_eV": 0.9, "relaxation_energy_eV": 0.16, "mean_phonon_energy_meV": 17, "huang_rhys_factor": 9.3, "classical_barrier_to_nonradiative_capture_eV": 0.87, "emission_peak_if_radiative_eV": 0.74, "emission_width_at_300_K_eV": 0.22}}, "structure": {"cell": {"a": 13.102, "b": 7.596, "c": 7.195}, "sites": [["Hg", "8b", 0.1584, 0.1696, 0], ["Be", "4a", 0, 0.3459, 0.494], ["Te", "4a", 0, 0.3686, 0.8377], ["Te", "8b", 0.1506, 0.1866, 0.391]], "relaxed_in": "r²SCAN+rVV10", "starting_structure": "a calculated one from the Open Quantum Materials Database"}, "ground_state": {"method": "r²SCAN+rVV10", "program": "our DFT code", "energy_above_hull_meV_per_atom": 13, "magnetic_order": "none"}, "notes_on_the_results": {"notes": ["Aligned by the mean electrostatic potential, HSE06's valence-band top lies 0.22 eV below r²SCAN+rVV10's, and its conduction-band bottom 0.19 eV above r²SCAN+rVV10's, whose gap is 0.81 eV with the supercell's settings. These values leave out spin–orbit coupling, which narrows the ground state's gap by 0.25 eV. Unless it is said below, a deep level stays put while those edges move, so its depth changes by that edge's shift.", "At a charge of 0, with three unpaired electrons and 88% of the atoms' spin on one Co, it has 4 Te at 2.62 to 2.64 Å, where Hg had 4 Te at 2.82 Å. At a charge of −1, with two unpaired electrons and 95% of the atoms' spin on one Co, it has 4 Te at 2.61 Å, where Hg had 4 Te at 2.82 Å.", "These energies put the crystal 13 meV per atom above its competing phases of other formulas, which is within the functional's error, so it is taken as level with them, which narrows the chemical potentials' range or fixes them.", "At a charge of −1 the defect can capture a hole from the valence-band top, which frees 0.90 eV. The atoms then move, by 4.4 amu^½ Å in mass-weighted distance, and give 0.16 eV to phonons, so the emission peaks at 0.74 eV. Of that relaxation, 0.06 eV is the correction for the cell's size, mostly for the ions' polarisation beyond it. The motion and its forces are only those within the cell. By the forces that set off that motion, the phonons' mean energy is 17 meV, and so the Huang–Rhys factor is 9.3. That makes the band 0.12 eV wide at half its height in the cold, and 0.22 eV at 300 K. The two states' parabolas cross 0.87 eV up, which is the classical barrier to capture without light. Any error in HSE06's gap passes into these energies. Stiff modes rule the phonons' mean energy, so the Huang–Rhys factor is a lower bound. This isn't the light of a transition within Co's own d or f shells, which wasn't calculated. In our tests in GaN, this method's emission peaks were 0.15 to 0.9 eV too low.", "These numbers aren't settled, and are only for information. With the Fermi level at the valence-band top, the formation energy came out at 2.51 eV at a charge of +3.", "With the Fermi level at the valence-band top, the formation energy is 5.47 eV at a charge of −3. By these runs that charge is never stable, and in a larger cell the defect may not keep it."]}, "run_times": {"this_property": ["Our DFT code, r²SCAN single point, 2 runs (12 atoms): 13 s (36 k-points) and 36 s (120 k-points) on 4 vCPUs (AMD EPYC).", "Our DFT code, r²SCAN single point with band energies (12 atoms, 72 k-points, bands at 76 k-points): 22 s on 16 vCPUs (Intel Xeon).", "Our DFT code, r²SCAN single point with band energies, 2 runs (12 atoms, bands at 4 k-points): 16 s (64 k-points) and 22 s (72 k-points) on 4 vCPUs.", "Our DFT code, HSE06 single point with band energies (12 atoms, 48 k-points, bands at 1 k-point): 4.3 min on 16 vCPUs (AMD EPYC).", "Our DFT code, r²SCAN DFPT Γ-point phonons, permittivity and Born charges with their ground state (12 atoms, 72 k-points, further k-points of its own for the field's response): 1.9 min on 16 vCPUs (AMD EPYC).", "pydefect, finite-size charge corrections, 38 runs: 2 to 3 s each on 4 vCPUs, summing to 94 s.", "Its runs, timed or not, include those on the perfect crystal, and any on an element, but not those behind its hull of competing phases."]}}